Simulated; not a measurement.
{"material": "amorphous Si₄O₅N₂", "defect": "Ti in place of Si", "method": "These results are calculated by density functional theory, in the hybrid HSE06 unless a key names another functional. The film is modelled by 6 periodic cells, with no surface, which were chosen from 32 for a low energy, a wide gap and few dangling bonds. First learned NEP potentials quenched them from the melt at about 4 K/ps and a chosen density, with springs against gas molecules, and the learned PET-MAD-S 1.6 annealed those. r²SCAN then aged each by keeping whichever of over 100 local disturbances lowered it, and r²SCAN+rVV10 relaxed it to zero stress. Plain r²SCAN then relaxed its atoms once more. Each site is a random Si atom of a cell. The film only relaxes about the defect, and isn't melted or annealed with it, so an impurity that was there during growth may be bonded otherwise. Our plane-wave PAW DFT code relaxed each charge at fixed volume and spin, first in r²SCAN (500 eV) from distorted starts and from the neighbouring charges' structures, and then in HSE06 (450 eV) from the best of those, at the k-point (¼, ¼, ¼), with Γ too for the band edges. Spin–orbit coupling and zero-point motion are left out. Charged cells have Kumagai and Oba's correction, and vertical levels that of Gake et al., both in our own code, with the film's dielectric constants from perturbation theory in r²SCAN, at Γ in one to three of its cells.", "known_error": "In our tests, mostly on vacancies, H and main-group guests in oxides and nitrides, a site's thermodynamic level in HSE06 moved by 0.05 eV in VASP at the same structures (root mean square), by 0.2 in a cell four times as large, and by 0.2 with 60% more starts, which moved a mean of six sites by 0.1. Most hardly moved, and a few by 1 eV or more. Those starts moved HSE06's vertical levels by 0.4 eV, and formation energies in both HSE06 and r²SCAN by 0.2, apart from two sites in Si₃N₄. Where we compared them, HSE06's gaps of such cells lay from about 1.5 eV under measured ones (SiO₂ and AlN) to about 1 over (Nb₂O₅), so whether a level near an edge is in a real film's gap isn't settled.", "check_against_measurements": "We found no measured level of an identified defect in an amorphous nitride. In HSE06, eleven vertical levels in amorphous oxides were 0.9 eV from measured absorption, photoemission and detrapping energies (root mean square), which misses our bar of 0.6, though an absorption also has the attraction that these leave out. The error in a change was 1.2 eV, against 2.1 for predicting none. HSE06's thermodynamic levels in two silicate glasses failed against redox potentials in melts: under 80% of pairs were in order, and changes were worse than predicting none. A melt compensates each charge and these cells don't, and the errors follow the defect's charge, by about 1 eV for each unit.", "warnings": ["Some of these results are doubtful; see the notes after them."], "definitions": "A level is the Fermi level at which two relaxed charges are equal in energy, whatever barrier lies between them. A vertical level keeps the atoms of its first charge, and has no attraction between electron and hole. Each method's edges are its own highest filled and lowest empty levels of the same cell with nothing added. They can be tail states, and they and the film's own traps can lie on the miscoordinated atoms that a fast quench leaves. U is the level at which a charge gains an electron less that at which it loses one. It is given only at sites where every carrier is on or beside the defect, and the spin on the Ti changes in both steps with no bond between anions made or broken, so its mean needn't be the difference of the mean levels. A carrier counts as spread if under about half of it lies in a sphere of 15 atoms' volume. So small a cell can't hold a shallow, hydrogen-like state. A state with no unpaired electron is spin-restricted. Each method has its own state of each charge, which is the lowest that it found, except that one with a spread carrier has to be 0.7 eV lower to count, and one with a carrier trapped elsewhere 0.5 eV. Charges that weren't tried can be lower, as the film itself can trap further carriers. A bond is any contact within 0.45 Å of the covalent radii's sum that no third atom bridges at over 80°. Formation energies have the Fermi level at the method's own valence edge, and exchange atoms with ω-Ti and Si. They leave out what the glass itself gained, where undoing the defect shows a gain. If the Ti held all the change, its formal valence would be the charge plus 4.", "charges_tried": ["+1", "0", "−1", "−2"], "sites": 6, "levels": [{"charges": "+1/0", "above_valence_edge_in_hse06_ev": {"mean": 0.17, "standard_deviation": 0.19, "sites": 6}, "below_conduction_edge_in_hse06_ev": {"mean": 5.28, "standard_deviation": 0.51, "sites": 6}, "above_valence_edge_by_site_in_hse06_ev": [0.08, 0.04, 0.51, 0.0, 0.27, 0.12], "above_valence_edge_in_r2scan_ev": {"mean": -0.31, "standard_deviation": 0.11, "sites": 6}, "notes_on_hse06": ["At all 6 sites a carrier lies mainly on the film's atoms beyond the defect's first neighbours at charge +1, in a trap that the film has anyway or that the defect made.", "At 1 of the 6 sites it lies below the valence edge, so charge +1 is at best metastable."]}, {"charges": "0/−1", "above_valence_edge_in_hse06_ev": {"mean": 3.63, "standard_deviation": 0.74, "sites": 6}, "below_conduction_edge_in_hse06_ev": {"mean": 1.83, "standard_deviation": 0.45, "sites": 6}, "above_valence_edge_by_site_in_hse06_ev": [4.71, 3.77, 2.74, 4.11, 2.91, 3.52], "above_valence_edge_in_r2scan_ev": {"mean": 3.18, "standard_deviation": 0.68, "sites": 6}}, {"charges": "−1/−2", "above_valence_edge_in_hse06_ev": {"mean": 5.03, "standard_deviation": 0.74, "sites": 6}, "below_conduction_edge_in_hse06_ev": {"mean": 0.42, "standard_deviation": 0.74, "sites": 6}, "above_valence_edge_by_site_in_hse06_ev": [4.78, 5.81, 4.33, 6.11, 4.49, 4.66], "above_valence_edge_where_all_carriers_are_on_or_beside_the_defect_in_hse06_ev": {"mean": 5.14, "standard_deviation": 0.78, "sites": 5}, "above_valence_edge_in_r2scan_ev": {"mean": 4.11, "standard_deviation": 0.69, "sites": 6}, "notes_on_hse06": ["At 2 of the 6 sites it lies above the conduction edge, so charge −2 is at best metastable.", "At 1 of the 6 sites a carrier lies mainly on the film's atoms beyond the defect's first neighbours at charge −2, in a trap that the film has anyway or that the defect made."]}], "vertical_levels": [{"from_charge": "0", "to_charge": "−1", "above_valence_edge_in_hse06_ev": {"mean": 5.13, "standard_deviation": 0.56, "sites": 6}, "below_conduction_edge_in_hse06_ev": {"mean": 0.33, "standard_deviation": 0.42, "sites": 6}, "above_valence_edge_by_site_in_hse06_ev": [6.13, 4.97, 4.99, 5.36, 4.68, 4.62], "notes_on_hse06": ["At 1 of the 6 sites it lies within the conduction band."]}, {"from_charge": "−1", "to_charge": "0", "above_valence_edge_in_hse06_ev": {"mean": 2.36, "standard_deviation": 0.73, "sites": 6}, "below_conduction_edge_in_hse06_ev": {"mean": 3.09, "standard_deviation": 0.43, "sites": 6}, "above_valence_edge_by_site_in_hse06_ev": [3.3, 2.59, 1.42, 2.85, 1.57, 2.45]}, {"from_charge": "−1", "to_charge": "−2", "above_valence_edge_in_hse06_ev": {"mean": 6.45, "standard_deviation": 0.37, "sites": 3}, "below_conduction_edge_in_hse06_ev": {"mean": -1.17, "standard_deviation": 0.01, "sites": 3}, "above_valence_edge_by_site_in_hse06_ev": [null, null, 6.22, null, 6.26, 6.87], "notes_on_hse06": ["At 3 of the 6 sites there is no value, as a carrier lay away from the defect, the orbital nearest the gap wasn't the defect's, the changed state wasn't found on it, or a calculation failed. The mean leaves such sites out.", "At 3 of the 6 sites it lies within the conduction band."]}, {"from_charge": "−2", "to_charge": "−1", "above_valence_edge_in_hse06_ev": {"mean": 2.64, "standard_deviation": 1.13, "sites": 5}, "below_conduction_edge_in_hse06_ev": {"mean": 2.89, "standard_deviation": 1.05, "sites": 5}, "above_valence_edge_by_site_in_hse06_ev": [3.0, 1.88, 1.99, 4.48, null, 1.84], "notes_on_hse06": ["At 1 of the 6 sites there is no value, as a carrier lay away from the defect, the orbital nearest the gap wasn't the defect's, the changed state wasn't found on it, or a calculation failed. The mean leaves such sites out."]}], "u_by_charge_in_hse06_ev": {"−1": {"mean": 1.37, "standard_deviation": 0.81, "sites": 5}}, "states_in_hse06": [{"charge": "+1", "sites_by_where_its_carriers_lie": {"some trapped elsewhere in the film": 6}, "sites_where_it_is_the_lowest_of_the_charges_tried_somewhere_in_the_gap": 5, "sites_by_unpaired_electrons": {"1": 6}, "sites_by_element_with_most_spin": {"N": 6}, "spin_on_the_added_Ti_where_the_state_has_unpaired_electrons": {"mean": 0.0, "standard_deviation": 0.01, "sites": 6}, "bonds_of_the_added_Ti": {"O": {"mean_number": 3.3, "mean_length_angstrom": 1.84}, "N": {"mean_number": 0.8, "mean_length_angstrom": 1.93}}, "formation_energy_in_r2scan_ev": {"mean": -0.15, "standard_deviation": 0.59, "sites": 6}}, {"charge": "0", "sites_where_it_is_the_lowest_of_the_charges_tried_somewhere_in_the_gap": 6, "sites_by_unpaired_electrons": {"0": 6}, "bonds_of_the_added_Ti": {"O": {"mean_number": 3.3, "mean_length_angstrom": 1.83}, "N": {"mean_number": 0.8, "mean_length_angstrom": 1.92}}, "formation_energy_in_r2scan_ev": {"mean": -0.46, "standard_deviation": 0.59, "sites": 6}}, {"charge": "−1", "sites_by_where_its_carriers_lie": {"on or beside the defect": 6}, "sites_where_it_is_the_lowest_of_the_charges_tried_somewhere_in_the_gap": 6, "sites_by_unpaired_electrons": {"1": 6}, "sites_by_element_with_most_spin": {"Ti": 6}, "spin_on_the_added_Ti_where_the_state_has_unpaired_electrons": {"mean": 0.88, "standard_deviation": 0.02, "sites": 6}, "bonds_of_the_added_Ti": {"O": {"mean_number": 3.3, "mean_length_angstrom": 1.92}, "N": {"mean_number": 0.8, "mean_length_angstrom": 2.04}}, "formation_energy_in_r2scan_ev": {"mean": 2.72, "standard_deviation": 1.06, "sites": 6}}, {"charge": "−2", "sites_by_where_its_carriers_lie": {"on or beside the defect": 5, "some trapped elsewhere in the film": 1}, "sites_where_it_is_the_lowest_of_the_charges_tried_somewhere_in_the_gap": 4, "sites_by_unpaired_electrons": {"0": 4, "2": 2}, "sites_by_element_with_most_spin": {"Ti": 2}, "the_guests_spin_and_bonds_are_of": "the 5 of these sites with no carrier elsewhere", "spin_on_the_added_Ti_where_the_state_has_unpaired_electrons": {"mean": 1.36, "sites": 1}, "bonds_of_the_added_Ti": {"O": {"mean_number": 3.4, "mean_length_angstrom": 1.92}, "Si": {"mean_number": 0.8, "mean_length_angstrom": 2.58}, "N": {"mean_number": 0.8, "mean_length_angstrom": 2.16}}, "formation_energy_in_r2scan_ev": {"mean": 6.83, "standard_deviation": 1.41, "sites": 6}}], "film": {"cells": 6, "atoms_in_a_cell": {"N": 20, "O": 50, "Si": 40}, "atoms_of_all_its_cells_by_number_of_bonds_in_r2scan": {"N": {"2": 3, "3": 117}, "O": {"2": 298, "3": 2}, "Si": {"3": 1, "4": 239}}, "density_in_r2scan_rvv10_g_per_cm3": 2.5, "static_dielectric_constant_in_r2scan": 4.69, "electronic_dielectric_constant_in_r2scan": 2.55, "gap_in_hse06_ev": 5.45, "gap_in_r2scan_ev": 4.48, "cells_found_to_trap_one_hole_stably_with_nothing_added_in_hse06": "6 of 6", "level_of_that_hole_above_valence_edge_in_hse06_ev": {"mean": 0.21, "standard_deviation": 0.18, "sites": 6}, "cells_found_to_trap_one_electron_stably_with_nothing_added_in_hse06": "6 of 6", "level_of_that_electron_above_valence_edge_in_hse06_ev": {"mean": 4.62, "standard_deviation": 0.86, "sites": 6}}, "notes_on_the_results": {"warnings": ["HSE06 often shares a hole between two O in silica, as at five of our six sites of Al there, where spin resonance finds it on one."]}, "run_times": ["a batch of r²SCAN relaxations in our DFT code, 101 runs (110 atoms): 12 to 889 s each on 16 vCPUs (AMD EPYC, Intel Xeon).", "a batch of r²SCAN single points in our DFT code, 6 runs (110 atoms): 8 to 16 s each on 16 vCPUs (AMD EPYC).", "a batch of HSE06 relaxations in our DFT code, 37 runs (110 atoms): 50 to 1,336 s each on 16 vCPUs (AMD EPYC).", "a batch of HSE06 single points in our DFT code, 12 runs (110 atoms): 26 to 717 s each on 16 vCPUs (AMD EPYC)."]}